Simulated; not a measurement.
{"formula": "Zr5CrSb2", "space_group": "I4/mcm", "property": "orbital make-up of the electronic states", "method": {"name": "r²SCAN, with Löwdin's projections of the states", "program": "our DFT code", "known_error": "In our tests on 61 crystals, our DFT code and VASP agreed within 0.05 eV on a centre and 1 point on a share nine times in ten, but another choice of orbitals often changes a share by 10 to 60% of itself, and typically moves a centre by 0.1 eV, or by 0.3 for an early metal's d and 0.7 for a metal's p."}, "notes": ["Our DFT code projects the states on free atoms' orbitals, made orthogonal by Löwdin's method, and our own script averages over energy, so counts and shares are approximate.", "A shell's centre is the mean energy of the middle 80% of its filled states, over all its element's atoms, and its marks are the means around their 10% and 90% points. Its count includes its share of the bonds, so a formally empty shell has one too.", "Energies are from the Fermi level, and states are counted down to −17 eV. A shell may have gaps between its marks, so its centre is a mean and needn't be a level. Weight in a distant band can pull a mark far out, and the centre too.", "Densities of states are of both spins, and are converged to about 5%, except beside narrow peaks and in dips. Those at the Fermi level are averaged over about 0.1 eV, so beside a steep edge they take in its tail.", "The rest of the states lies in shells that aren't named, such as most elements' outer s, or in no orbital, as between the atoms. Most metals' empty p shells aren't projected on, so their neighbours' counts and shares take in part of that weight.", "These states are calculated without spin–orbit coupling, which would split Sb 5p.", "The remaining notes are on the crystal's structure and ground state.", "r²SCAN puts the magnetic metals Cr, Fe and Co too low in energy beside many of their compounds, so one that has been made can seem unstable, most of all where that element is among its competing phases.", "r²SCAN can give a metal moments that are too large, or that the real one lacks, and can choose the wrong order."], "values": {"filled_shells": {"Zr 4d": {"electrons_per_atom": 3.2, "centre_eV": -1.66, "lower_mark_eV": -4.5, "upper_mark_eV": -0.3}, "Cr 3d": {"electrons_per_atom": 4.9, "centre_eV": -1.97, "lower_mark_eV": -2.7, "upper_mark_eV": -0.8}, "Sb 5s": {"electrons_per_atom": 1.5, "centre_eV": -10.22, "lower_mark_eV": -10.8, "upper_mark_eV": -8.4}, "Sb 5p": {"electrons_per_atom": 3.7, "centre_eV": -3.62, "lower_mark_eV": -5.0, "upper_mark_eV": -1.9}}, "states_at_the_fermi_level_per_eV_per_atom": 0.75, "mean_states_per_eV_per_atom_in_ranges_from_the_fermi_level": {"−1.5 to 0 eV": 1.02, "−0.3 to 0 eV": 0.9, "0 to 0.3 eV": 0.65, "0 to 1.5 eV": 0.78}, "shares_at_the_fermi_level_percent": {"Zr 4d": 75, "Cr 3d": 11, "Sb 5p": 3, "the rest": 10}, "states_at_the_fermi_level_per_eV_per_atom_of_its_element": {"Zr 4d": 0.91, "Cr 3d": 0.66, "Sb 5s": 0.012, "Sb 5p": 0.09}}, "structure": {"cell": {"a": 11.163, "c": 5.559}, "sites": [["Zr", "4b", 0, 0.5, 0.25], ["Zr", "16k", 0.0762, 0.2099, 0], ["Cr", "4a", 0, 0, 0.25], ["Sb", "8h", 0.1622, 0.6622, 0]], "relaxed_in": "r²SCAN", "starting_structure": "a calculated one from the Materials Project"}, "ground_state": {"method": "r²SCAN", "program": "our DFT code", "energy_above_hull_meV_per_atom": 33, "magnetic_order": "antiferromagnetic"}, "notes_on_the_results": {"notes": ["Within 1.5 eV of the Fermi level the density of states, per eV and atom and averaged over about 0.1 eV, is highest (1.37) at −0.95 eV. It stays above half of that from −1.48 to +0.13 eV. Within 1.5 eV of the Fermi level it is lowest (0.60) at +0.20 eV."]}, "run_times": {"this_property": ["Our DFT code, r²SCAN single point with density of states (16 atoms, 7×7×7 k-mesh, 13×13×13 k-mesh for the density of states, spin-polarised): 3.9 min on 16 vCPUs (AMD EPYC)."]}}